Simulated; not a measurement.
{"what": "Decomposition of MoOBr3 in the gas", "formula": "MoOBr3", "about": "The first step by which one uncharged molecule falls into two, in the gas, which competes with atomic layer deposition. Routes of several steps, chains of radicals, reactions between molecules and those on surfaces weren't searched, and any of them can be far faster. The molecule is a precursor, a co-reactant or a possible by-product of a cycle that deposits a conductor, and may never have been made. Formulas show which atoms are joined, and no multiple bonds.", "method": {"program": "The DFT code, in Gaussian basis sets, with all electrons and scalar relativity (X2C), but for the values that are marked as in plane waves.", "search": "The learned potential OrbMol-v2 searched each species' shapes, conformers and spins. It also ranked the breaking of every bond outside a ring, and the usual eliminations, in which an atom or group moves through a ring of up to six to another that then leaves. It sought the saddles of up to six with low products. DFT followed the loss of each ligand from a metal, and what the potential found likeliest of the rest. Retro-ene steps, those that break two bonds of a ring, and most within one alkyl group weren't searched.", "structures": "The lowest few forms of each low spin, and the saddles, were relaxed in PBE0-D3(BJ), which also gave the harmonic vibrations. That used x2c-TZVPPall on C and H, and the energies' basis on other atoms.", "energies": "Single points on those structures, each with a search for lower electronic states, in x2c-TZVPPall (quadruple zeta from K on) with added diffuse functions, and with no counterpoise correction. Open shells are unrestricted, and so is a singlet where that lowers it. Each species has the spin that is lowest in ωB97M-V, which is the main method, and a saddle has the molecule's. ωB97M(2) is a double hybrid, which can fail badly for a partly filled d shell.", "CCSD(T)": "On restricted Hartree–Fock orbitals, in x2c-TZVPPall, plus MP2's change on going to x2c-QZVPPall with added diffuse functions. Hf to Hg instead have cc-pwCVTZ-PP and cc-pwCVQZ-PP, with core potentials. The valence is correlated, with any shells just under it. It isn't extrapolated to a complete basis.", "plane_waves": "Four functionals that are used on metals' surfaces are shown for comparison, and enter no rate. They are PAW single points on the same structures and spins, with 10 Å or more between periodic images, and cutoffs centred on 510 or 570 eV. RPBE has no dispersion, and optB88-vdW is close kin to rev-vdW-DF2, so their agreement shows little.", "thermal_terms": "An ideal gas of rigid rotors with unscaled harmonic vibrations, in one conformer. The entropy of modes under about 100 cm⁻¹ is damped by Grimme's formula. All the methods share these terms, and the spin–orbit shift.", "charges_and_bond_orders": "Intrinsic charges come from the DFT code's own form of intrinsic atomic orbitals, and bond orders are Wiberg–Mayer indices in similar orbitals.", "rates": "A channel with a saddle has transition-state theory's rate, with no tunnelling. One without is a rough ceiling, as no path was calculated: the equilibrium constant, times the rate at which its products would rejoin at every collision of hard spheres 5 Å across. That ceiling and kT/h cap every channel. A barrier to rejoining, a change of spin or the need to line up can make the real rate lower by powers of ten. Each is then slowed to 100 Pa of N2 by Lindemann and Hinshelwood's formula, with strong collisions and harmonic states. They're forward rates alone, and an error of 10 kJ/mol changes one 8-fold at 300 °C. The shared entropies' error can be tenfold too, and isn't in the spread."}, "check_against_measurements": "On 30 measured transition metals' bond enthalpies (nearly all to F, Cl or methyl, and none of them to Zr or Hf), ωB97M-V is off by a mean of 18 kJ/mol (4.8%), and passes the marks that were set beforehand. Those had too few cases like this molecule's fastest channel to check it. Against 5 measured rates of silanes' and aluminium alkyls' eliminations at high pressure, the rates were off by a mean factor of 18.1 in ωB97M-V, 19.8 in PBE0-D3(BJ) and 86.0 in r²SCAN-D4. As free-energy barriers, in ωB97M-V, 8 differences between them of over 0.2 eV (0.68 on average) were 29% off, and 100% had the right sign. So ωB97M-V missed our pass mark (tenfold, with differences under 50% off and 85% right in sign). No transition metal's rate was checked, nor the slowing at low pressure.", "searched": {"starts_of_the_molecule": 20, "channels_ranked_by_the_learned_potential": 3, "saddles_sought": 0, "saddles_that_it_found": 0}, "channels": [{"reaction": "MoOBr3 → MoOBr2 + Br", "how": "a ligand leaves the metal", "products_less_the_molecule": {"enthalpy_at_298_K_kJ_per_mol": {"ωB97M-V": 244.7, "PBE0-D3(BJ)": 268.7, "r²SCAN-D4": 291.4, "ωB97M(2)": 271.5, "CCSD(T)": 261.5}, "agreement": "They agree on its sign, and span 47 kJ/mol, or 19% of ωB97M-V's.", "the_same_in_plane_waves": {"rev-vdW-DF2": 300.4, "r²SCAN+rVV10": 296.0, "optB88-vdW": 297.6, "RPBE": 263.0}, "spin–orbit_shift_within_those_kJ_per_mol (self-consistent two-component PBE0's)": -15.3, "PBE0-D3(BJ)_entropy_at_298_K_and_1_bar_J_per_mol_K": 129}, "ceiling_on_the_forward_rate_at_300_°C": {"log10_per_s_in_100_Pa_of_N2": {"ωB97M-V": -7.2, "PBE0-D3(BJ)": -9.1, "r²SCAN-D4": -11.0, "ωB97M(2)": -9.4, "CCSD(T)": -8.6}, "in_ωB97M-V": {"at_high_pressure": {"log10_per_s": -5.8, "Arrhenius_energy_kJ_per_mol": 244, "log10_of_the_prefactor_per_s": 16.5}, "log10_of_the_share_of_10_Pa_of_this_reactant_that_this_step_alone_would_split_at_equilibrium": -5.7}}}, {"reaction": "MoOBr3 → MoBr3 + O", "how": "a ligand leaves the metal", "products_less_the_molecule": {"enthalpy_at_298_K_kJ_per_mol": {"ωB97M-V": 569.4, "PBE0-D3(BJ)": 571.7, "r²SCAN-D4": 617.3, "ωB97M(2)": 619.0, "CCSD(T)": 592.0}, "agreement": "They agree on its sign, and span 50 kJ/mol, or 9% of ωB97M-V's.", "the_same_in_plane_waves": {"rev-vdW-DF2": 674.1, "r²SCAN+rVV10": 622.5, "optB88-vdW": 662.9, "RPBE": 620.2}, "spin–orbit_shift_within_those_kJ_per_mol (self-consistent two-component PBE0's)": -0.9, "PBE0-D3(BJ)_entropy_at_298_K_and_1_bar_J_per_mol_K": 131}, "ceiling_on_the_forward_rate_at_300_°C": {"log10_per_s_in_100_Pa_of_N2": {"ωB97M-V": -35.1, "PBE0-D3(BJ)": -35.3, "r²SCAN-D4": -39.5, "ωB97M(2)": -39.6, "CCSD(T)": -37.2}, "in_ωB97M-V": {"at_high_pressure": {"log10_per_s": -35.1, "Arrhenius_energy_kJ_per_mol": 568, "log10_of_the_prefactor_per_s": 16.6}, "log10_of_the_share_of_10_Pa_of_this_reactant_that_this_step_alone_would_split_at_equilibrium": -20.5}}}], "these_channels_together": {"conditions": "10 Pa of the vapour in 100 Pa of N2. In ωB97M-V at 300 °C the fastest is MoOBr3 → MoOBr2 + Br, which has only a ceiling. It's for single molecules, with no oligomer counted.", "fastest_of_them_at_300_°C": "the same in every method", "log10_of_the_ceiling_on_the_forward_rate_per_s": {"100 °C": {"ωB97M-V": -18.2, "PBE0-D3(BJ)": -21.4, "r²SCAN-D4": -24.5, "ωB97M(2)": -21.8, "CCSD(T)": -20.4}, "200 °C": {"ωB97M-V": -11.5, "PBE0-D3(BJ)": -13.9, "r²SCAN-D4": -16.2, "ωB97M(2)": -14.1, "CCSD(T)": -13.1}, "300 °C": {"ωB97M-V": -7.2, "PBE0-D3(BJ)": -9.1, "r²SCAN-D4": -11.0, "ωB97M(2)": -9.4, "CCSD(T)": -8.6}, "400 °C": {"ωB97M-V": -4.4, "PBE0-D3(BJ)": -5.9, "r²SCAN-D4": -7.4, "ωB97M(2)": -6.1, "CCSD(T)": -5.4}}, "spread_across_methods_in_powers_of_ten": {"100 °C": 6.2, "200 °C": 4.7, "300 °C": 3.7, "400 °C": 3.1}, "°C_at_which_the_ceiling_on_the_forward_rate_reaches_0.01_per_s": {"ωB97M-V": 515, "PBE0-D3(BJ)": 590, "r²SCAN-D4": 665, "ωB97M(2)": 600, "CCSD(T)": 570}, "°C_at_which_MoOBr3 → MoOBr2 + Br_alone_would_split_1%_of_10_Pa_of_its_reactant_at_equilibrium": {"ωB97M-V": 580, "PBE0-D3(BJ)": 665, "r²SCAN-D4": 740, "ωB97M(2)": 675, "CCSD(T)": 640}}, "species": [{"species": "MoOBr3", "spin_in_ωB97M-V": "doublet", "spins_relaxed_in_DFT": ["doublet"], "in_PBE0-D3(BJ)": {"ligands": [{"ligand": "Br", "count": 3, "distances_Å": {"Mo–Br": [2.392]}, "summed_bond_order": 0.94, "intrinsic_charge_e": -0.29}, {"ligand": "O", "count": 1, "distances_Å": {"Mo–O": [1.641]}, "summed_bond_order": 2.02, "intrinsic_charge_e": -0.4}], "centre's_charge_e": {"intrinsic": 1.23, "Bader": 1.99}, "dipole_moment_D": 0.82, "highest_filled_level_eV": -7.02, "orbital_gap_eV": 2.8, "zero_point_energy_kJ_per_mol": 15.1, "entropy_at_298_K_J_per_mol_K": 403, "atoms_Å": "Mo 0.000 0.000 0.000; Br 0.833 -2.050 -0.910; Br -2.302 0.454 -0.465; Br -0.007 -0.426 2.354; O 1.002 1.288 -0.173"}}, {"species": "MoOBr2", "spin_in_ωB97M-V": "triplet", "spins_relaxed_in_DFT": ["singlet", "triplet"], "other_low_spins'_electronic_energies_over_it_kJ_per_mol": {"broken-symmetry singlet": {"ωB97M-V": 26.4, "PBE0-D3(BJ)": 27.1, "r²SCAN-D4": 16.8, "ωB97M(2)": 27.9}}, "in_PBE0-D3(BJ)": {"ligands": [{"ligand": "Br", "count": 2, "distances_Å": {"Mo–Br": [2.412]}, "summed_bond_order": 0.88, "intrinsic_charge_e": -0.38}, {"ligand": "O", "count": 1, "distances_Å": {"Mo–O": [1.64]}, "summed_bond_order": 2.09, "intrinsic_charge_e": -0.41}], "centre's_charge_e": {"intrinsic": 1.18, "Bader": 1.78}, "atoms_Å": "Mo 0.000 0.000 0.000; Br 0.347 -1.988 -1.322; Br -0.745 -0.182 2.287; O 0.273 1.478 -0.657"}}, {"species": "Br", "spin_in_ωB97M-V": "doublet"}, {"species": "MoBr3", "spin_in_ωB97M-V": "quartet", "spins_relaxed_in_DFT": ["doublet", "quartet"], "other_low_spins'_electronic_energies_over_it_kJ_per_mol": {"broken-symmetry doublet": {"ωB97M-V": 63.8, "PBE0-D3(BJ)": 64.5, "r²SCAN-D4": 52.8, "ωB97M(2)": 66.6}}, "in_PBE0-D3(BJ)": {"ligands": [{"ligand": "Br", "count": 3, "distances_Å": {"Mo–Br": [2.381]}, "summed_bond_order": 1.0, "intrinsic_charge_e": -0.3}], "centre's_charge_e": {"intrinsic": 0.9, "Bader": 1.39}, "atoms_Å": "Mo 0.000 0.000 0.000; Br 0.787 1.110 1.954; Br -2.204 0.418 -0.800; Br 1.416 -1.529 -1.152"}}, {"species": "O", "spin_in_ωB97M-V": "triplet", "other_low_spins'_electronic_energies_over_it_kJ_per_mol": {"broken-symmetry singlet": {"ωB97M-V": 85.8, "PBE0-D3(BJ)": 72.3, "r²SCAN-D4": 61.5, "ωB97M(2)": 87.5}}}], "relaxed_again_in_plane_waves": {"method": "From the same search, relaxed in rev-vdW-DF2 with the spin held, and with vibrations by finite differences. Its entropy is harmonic, at 1 bar, with softer modes raised to 50 cm⁻¹.", "species": [{"species": "MoOBr3", "in_rev-vdW-DF2": {"spin": "doublet", "entropy_at_298_K_J_per_mol_K": 414, "wavenumbers_cm⁻¹_(imaginary_as_negative)": "22 66 93 126 196 257 307 314 999"}}]}, "run_times": ["search over shapes, conformers and spins, with the learned potential OrbMol-v2, 3 runs (4 to 5 atoms): 21 to 24 s each on 4 vCPUs (AMD EPYC, Intel Xeon).", "rev-vdW-DF2 relaxations and vibrations in plane waves, in the DFT code (5 atoms): 1,428 s on 8 vCPUs (AMD EPYC).", "single points in four functionals in plane waves, in the DFT code, 6 runs (1 to 5 atoms): 57 to 360 s each on 8 vCPUs (AMD EPYC).", "PBE0-D3(BJ) relaxations and vibrations, in the DFT code, 5 runs (1 to 5 atoms): 6 to 7,627 s each on 4 vCPUs (AMD EPYC).", "single points in four functionals, with PBE0's charges and bond orders, in the DFT code, 8 runs (1 to 5 atoms): 4 to 517 s each on 4 vCPUs (AMD EPYC).", "survey of the ways to fall apart, with the learned potential OrbMol-v2 (5 atoms): 21 s on 4 vCPUs (AMD EPYC).", "PBE0 single points without and with spin–orbit coupling, in the DFT code, 5 runs (1 to 5 atoms): 3 to 114 s each on 4 vCPUs (AMD EPYC).", "CCSD(T) in a triple-zeta basis, and MP2 in a quadruple-zeta one, in the DFT code, 2 runs (4 to 5 atoms): 215 to 495 s each on 16 vCPUs (AMD EPYC).", "CCSD(T) in a triple-zeta basis, and MP2 in a quadruple-zeta one, in the DFT code (4 atoms): 271 s on 8 vCPUs (AMD EPYC).", "CCSD(T) in a triple-zeta basis, and MP2 in a quadruple-zeta one, in the DFT code, 2 runs (1 atoms): 3 to 4 s each on 4 vCPUs (AMD EPYC)."]}